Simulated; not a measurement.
{"formula": "Sr3NbO6", "space_group": "P2_1/c", "property": "electronic permittivity and Born charges", "method": {"name": "HSE06 perturbation theory, with the ions held, on the structure from r²SCAN, in its magnetic order", "program": "dft", "known_error": "In our tests of HSE06 on 15 magnetic insulators, beside four in which it gave no value or didn't finish, the electronic permittivity was typically 6% from the measured one, and no crystal's mean error was much over 10%, except in two compounds of Eu, whose values were 20 and 51% too high."}, "notes": ["HSE06, or a U, can also open a gap in a crystal that is really a metal, and an insulator's response then doesn't apply to it.", "The structure's stability wasn't tested in HSE06.", "The remaining notes are on the crystal's structure and ground state.", "r²SCAN can give a metal moments that are too large, or that the real one lacks, and can choose the wrong order."], "caution": "Some of these results are doubtful; see the notes after them.", "structure": {"cell": {"a": 5.885, "b": 6.162, "c": 10.211, "beta": 124.61}, "sites": [["Sr", "2a", 0, 0, 0], ["Sr", "4e", 0.2222, 0.0544, 0.7414], ["Nb", "2d", 0.5, 0, 0.5], ["O", "4e", 0.1797, 0.1767, 0.4521], ["O", "4e", 0.258, 0.7353, 0.4289], ["O", "4e", 0.3923, 0.054, 0.2791]], "relaxed_in": "r²SCAN", "starting_structure": "a calculated one from the Alexandria database"}, "values": {"electronic_permittivity": null, "refractive_index": null, "principal_refractive_indices": null, "birefringence": null, "reflectance_below_the_gap": null, "electronic_polarisability_Å3_per_formula_unit": null, "electronic_permittivity_tensor": null, "born_charges_e": null}, "ground_state": {"method": "r²SCAN", "program": "dft", "energy_above_hull_meV_per_atom": 93, "magnetic_order": "ferromagnetic", "kind_of_order_is_decided_in_this_method": false}, "notes_on_the_results": {"notes": ["The numbers that follow are only as calculated, and are too unsure to count as results. The response to a field didn't converge with the k-points of our usual mesh, and a run on a finer one gave no result.", "Electronic permittivity ε∞, with the ions held: 11.93 along b, and from 8.58 to 13.29 in the plane of a and c, with a mean of 11.27. Well below the gap and above the vibrations, the mean gives a refractive index of 3.356, and the birefringence is 0.717.", "Born charges in e, as means over directions: Sr1 +6.42 (principal values +1.61, +7.55 and +10.10), Sr2 +3.44 (principal values +2.04, +3.07 and +5.22), Nb −13.81 (principal values −31.73, −18.66 and +8.95), O1 −1.61 (principal values −4.99, −0.27 and +0.42), O2 +0.95 (principal values −1.71, +0.54 and +4.03), O3 +0.91 (principal values −2.47, −0.12 and +5.32).", "The crystal has no gap in r²SCAN, and a separate run found one of 0.36 eV in HSE06.", "Where the gap without exact exchange is narrow or closed, as it is here, HSE06's electronic permittivity can be far off.", "The remaining notes are on the crystal's structure and ground state.", "The magnetic order is undecided, since the lowest states are too close to rank with confidence.", "The crystal's carriers and moments are those of holes in its anions' p bands. A functional without exact exchange spreads such holes too far, and so can a hybrid on the same symmetric structure. A real crystal would probably trap them, on single anions or in bonds between two, and not be a magnetic metal."]}, "run_times": {"this_property": ["HSE06 single point (20 atoms, 36 k-points, spin-polarised): 49 s on 16 vCPUs (AMD EPYC).", "HSE06 DFPT permittivity and Born charges with their ground state (20 atoms, 36 k-points, spin-polarised): 2.2 h on 32 vCPUs (AMD EPYC).", "PBEsol single point (20 atoms, 36 k-points, spin-polarised): 14 s on 4 vCPUs (AMD EPYC).", "PBEsol single point (20 atoms, 294 k-points, spin-polarised): 25 s on 16 vCPUs (AMD EPYC).", "PBEsol single point with band energies, 2 runs (20 atoms, 294 k-points, spin-polarised): 27 s (bands at 35 k-points) and 34 s (bands at 218 k-points) on 16 vCPUs (AMD EPYC).", "HSE06 DFPT permittivity and Born charges with their ground state, unfinished (20 atoms, 96 k-points, spin-polarised): 10 h on 32 vCPUs (AMD EPYC).", "Together these used 391 vCPU-hours."]}}